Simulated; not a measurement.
{"formula": "LaY5S6", "space_group": "C2/m", "property": "surface energy and work function", "of": {"face": "(0 0 1)", "termination": "half a plane of LaY2, with 3 S at 1.65 Å beneath it as cut"}, "method": {"name": "r²SCAN on a slab", "program": "dft", "known_error": "In our r²SCAN tests, work functions were 0.2 eV too low on average and up to 0.7 (37 faces of 16 crystals), and five elements' mean surface energies within 21% of measurement; compounds' are untested."}, "notes": ["The surface stress is rough: in our test on one face of a metal, it went from 0.8 to 1.9 N/m with the mesh and the thickness.", "The cut leaves half of one plane on each side, and a face that ends in a whole plane can have very different values.", "The cut breaks 14.8 Y–S (2.78 to 2.79 Å) and 7.4 La–S (2.87 to 2.89 Å) bonds per nm², for the two new faces together.", "The slab is bare and stoichiometric. A learned potential (PET-OMat) chose its cut and starting positions, from which r²SCAN relaxed it. A reconstruction may have been missed, and no other thickness was tried."], "values": {"surface_energy_J_per_m2": 1.23, "work_function_eV": 3.0, "tensile_surface_stress_averaged_over_directions_N_per_m": 0.3, "outer_atoms_move_out_from_slab_middle_A": {"La": -0.02, "Y": -0.24}}, "structure": {"cell": {"a": 6.844, "b": 11.863, "c": 6.841, "beta": 109.5}, "sites": [["La", "2a", 0, 0, 0], ["Y", "2d", 0, 0.5, 0.5], ["Y", "4g", 0, 0.3338, 0], ["Y", "4h", 0, 0.1623, 0.5], ["S", "4i", 0.2599, 0, 0.7456], ["S", "8j", 0.2418, 0.3273, 0.7423]], "relaxed_in": "r²SCAN", "starting_structure": "a calculated one from the Alexandria database", "slab": {"atoms": 48, "thickness_A": 12.9, "surface_cell": {"a": 6.84, "b": 11.86, "gamma": 90.0}}}, "ground_state": {"method": "r²SCAN", "program": "dft", "energy_above_hull_meV_per_atom": 11, "magnetic_order": "none"}, "notes_on_the_results": {"notes": ["Another cut of this face gives 1.23 J/m², as the mean of its two sides."]}, "run_times": {"this_property": ["The learned potential PET-OMat, first guess at the structure, which DFT may not use (12 atoms): 9 s on 4 vCPUs (AMD EPYC).", "The learned potential PET-OMat, screening and relaxations of candidate slabs, 3 runs (at most 112 atoms): from 40 s (1 face) to 3.6 min (17 faces) on 16 vCPUs (AMD EPYC), summing to 5.1 min.", "r²SCAN relaxation in a fixed cell, 4 runs (cell with vacuum, 6 steps): from 67 s (24 atoms, 36 k-points) to 3.5 min (48 atoms, 24 k-points) on 16 vCPUs (Intel Xeon), summing to 8.1 min.", "r²SCAN single point, 8 runs: from 28 s (12 atoms, 704 k-points) to 2.5 min (48 atoms, 40 k-points, cell with vacuum) on 16 vCPUs (Intel Xeon), summing to 11 min.", "Together these used 6.4 vCPU-hours.", "These runs were for 4 cuts of its faces together."]}}